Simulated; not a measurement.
{"formula": "Rb2Hf3OF12", "space_group": "R-3m", "property": "relaxed structure and formation energy", "method": {"name": "r²SCAN", "program": "dft", "known_error": "On oxides and halides in our tests, it missed measured formation enthalpies by 0.07 eV per atom and volumes by 1% on average. Its competing phases and elements may have used any of our builds. Put on one zero, their energies agreed within 0.13 meV per atom in nine of ten, but about one magnetic run in fifty ended in another state."}, "notes": ["A learned potential took the relaxation's first steps, and DFT finished it. No distortion of lower symmetry was looked for, except any that an order of spins or orbitals brings, so the crystal may be unstable against one.", "The values with spin–orbit coupling rest on a further run, with no atom moved. All the others leave it out.", "The hull is built from a list of measured and predicted phases of these elements, in the same method. Most of those were relaxed by a learned potential and then loosely by DFT, which in a few left the potential's cell as it was.", "In our tests the cohesive energies of 22 transition metals missed by 0.4 eV per atom on average, and a compound carries its elements' errors in proportion.", "A label such as Rb1 counts that element's sites, in the structure's order.", "The formation energy is relative to bcc Rb, hcp Hf, O₂ molecules and F₂ molecules.", "Our list of phases has no other structure of this formula, so none was compared.", "The gap of a halide in r²SCAN is typically 25 to 35% too narrow, by our tests."], "structure": {"cell": {"a": 7.692, "c": 29.828}, "sites": [["Rb", "3a", 0, 0, 0], ["Rb", "3b", 0, 0, 0.5], ["Rb", "6c", 0, 0, 0.1376], ["Hf", "18h", 0.151, 0.849, 0.2734], ["O", "6c", 0, 0, 0.2878], ["F", "18f", 0.3515, 0, 0], ["F", "18h", 0.1119, 0.8881, 0.5951], ["F", "18h", 0.1442, 0.8558, 0.2071], ["F", "18h", 0.1635, 0.8365, 0.9261]], "relaxed_in": "r²SCAN", "before_relaxation": {"source": "a measured one from the Crystallography Open Database", "space_group": "R-3m", "cell": {"a": 7.692, "c": 29.861}, "sites": [["Rb", "3a", 0, 0, 0], ["Rb", "3b", 0, 0, 0.5], ["Rb", "6c", 0, 0, 0.1379], ["Hf", "18h", 0.1512, 0.8488, 0.2733], ["O", "6c", 0, 0, 0.2879], ["F", "18f", 0.3524, 0, 0], ["F", "18h", 0.1116, 0.8884, 0.5954], ["F", "18h", 0.1447, 0.8553, 0.2072], ["F", "18h", 0.1633, 0.8367, 0.9261]]}}, "values": {"formation_energy_eV_per_atom": -3.912, "energy_above_hull_meV_per_atom": 0, "cohesive_energy_eV_per_atom": 5.8, "band_gap_eV": 7.03, "gap_is_direct": true, "least_direct_gap_eV": 7.03, "density_g_per_cm3": 6.2, "volume_Å3_per_atom": 14.15, "magnetic_order": "none", "formation_energy_with_spin_orbit_eV_per_atom": -3.909, "band_gap_with_spin_orbit_eV": 6.99, "least_direct_gap_with_spin_orbit_eV": 6.99, "dimensions_of_bonding": 3, "is_polar": false, "nearest_neighbours_Å": {"Hf–F": 1.98, "Hf–O": 2.06, "Rb–F": 2.7}, "neighbours": {"Rb1": "12 F (6 at 2.70 and 6 at 3.10 Å) [distorted RbF₁₂ cuboctahedron; 6 more F at 3.64 Å]", "Rb2": "12 F (6 at 2.79 and 6 at 3.20 Å)", "Rb3": "6 F (3 at 2.83 and 3 at 2.89 Å) [RbF₆ octahedron, angles 72 to 103°; 3 more F at 3.55 Å]", "Hf": "7 F at 1.98 to 2.19 Å and 1 O at 2.06 Å", "O": "3 Hf at 2.06 Å", "F1": "2 Hf at 2.13 Å (115° apart) and 1 Rb at 2.70 Å", "F2": "2 Hf at 2.15 Å (156° apart) and 1 Rb at 3.20 Å", "F3": "1 Hf at 1.98 Å and 2 Rb at 2.79 and 2.83 Å", "F4": "2 Hf at 2.19 Å (106° apart) and 2 Rb at 2.89 and 3.10 Å"}, "shortest_distances_of_other_pairs_Å": {"Hf–Hf": 3.48}, "lowest_mixture_of_other_formulas": [{"formula": "RbHfF5", "space_group": "Cmce", "share_of_atoms": 0.778, "formation_energy_eV_per_atom": -3.859, "structure_is_from": "the Materials Project"}, {"formula": "HfF4", "space_group": "P4_2/m", "share_of_atoms": 0.139, "formation_energy_eV_per_atom": -4.076, "structure_is_by_analogy": true}, {"formula": "HfO2", "space_group": "P2_1/c", "share_of_atoms": 0.083, "formation_energy_eV_per_atom": -3.802, "structure_is_from": "the Materials Project"}], "energy_above_that_mixture_meV_per_atom": -28}, "measured": ["Measured at an unlisted temperature: a = 7.692 Å and c = 29.861 Å (Koller and Müller, Zeitschrift für anorganische und allgemeine Chemie 628, 575, 2002; COD 1531563). The relaxed volume is 0.1% smaller. In the measured cell, the relaxed fractional coordinates put every atom within 0.01 Å of its measured place.", "Measured: volume 14.17 Å³/atom (diffraction)."], "notes_on_the_results": {"notes": ["Through its 1 O and 7 F, Hf shares edges with 3 Hf, and corners with 2 Hf. That count leaves out Rb.", "The HfF₄ in the mixture lies 6 meV per atom below a measured form, which is in space group C2/c (COD 1539700).", "The relaxed crystal is itself among the listed phases, one from the Materials Project, and the Materials Project or the COD lists a sample in its space group.", "No moments survive from a start with parallel spins.", "The band gap is direct, at the zone-boundary point k = (0, 0, 1.5). The valence bands are as high at a point near k = (0.17, 0.04, 1.5), to within 0.01 eV. The conduction bands are as low at a point near k = (0.33, 0.33, 0), to within 0.01 eV. Here k is in the reciprocal axes of the conventional cell."]}, "run_times": {"relaxation_and_ground_state": ["The learned potential PET-MAD, first guess at the structure, which DFT may not use (36 atoms): 17 s on 4 vCPUs (AMD EPYC).", "r²SCAN single point, 2 runs (36 atoms): 18 s (16 k-points) and 36 s (25 k-points, spin-polarised) on 4 vCPUs (AMD EPYC).", "r²SCAN single point (36 atoms, 108 k-points): 14 s on 16 vCPUs (AMD EPYC).", "r²SCAN relaxation (36 atoms, 25 k-points, 6 steps): 13 s on 16 vCPUs (AMD EPYC).", "r²SCAN single point with band energies, 2 runs (36 atoms, 25 k-points): 13 s (bands at 22 k-points) and 20 s (bands at 30 k-points) on 16 vCPUs (AMD EPYC).", "r²SCAN+SOC single point with band energies (36 atoms, 16 k-points, bands at 11 k-points): 18 s on 16 vCPUs (AMD EPYC).", "Together these used 26 vCPU-minutes."]}}